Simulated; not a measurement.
{"formula": "Ba2Cd2Sb3", "space_group": "C2/m", "property": "orbital make-up of the electronic states", "method": {"name": "r²SCAN+rVV10, with Löwdin's projections of the states", "program": "our DFT code", "known_error": "In our tests on 61 crystals, our DFT code and VASP agreed within 0.05 eV on a centre and 1 point on a share nine times in ten, but another choice of orbitals often changes a share by 10 to 60% of itself, and typically moves a centre by 0.1 eV, or by 0.3 for an early metal's d and 0.7 for a metal's p."}, "notes": ["Our DFT code projects the states on free atoms' orbitals, made orthogonal by Löwdin's method, and our own script averages over energy, so counts and shares are approximate.", "A shell's centre is the mean energy of the middle 80% of its filled states, over all its element's atoms, and its marks are the means around their 10% and 90% points. Its count includes its share of the bonds, so a formally empty shell has one too.", "In our tests against measurement (in arXiv:1505.05245 and arXiv:2007.11150), r²SCAN put the d states of Zn and Cd 1.6 to 3.2 eV too high.", "Energies are from the valence-band top, and states are counted down to −17 eV. A shell may have gaps between its marks, so its centre is a mean and needn't be a level. Weight in a distant band can pull a mark far out, and the centre too.", "The shares of the highest filled and the lowest empty state are means over any states that are degenerate with them. Those within 0.3 eV can differ, since a flatter band nearby can outweigh that state.", "The rest of the states lies in shells that aren't named, such as most elements' outer s, or in no orbital, as between the atoms. At the lowest empty state it is so large that the named shells are a poor description. Most metals' empty p shells aren't projected on, so their neighbours' counts and shares take in part of that weight.", "The empty d shell of Ba is projected on for the shares, and not for the counts.", "The d shell of Ba is wide enough to take in part of the neighbours' states, so its weight in the filled states can be too high.", "These states are calculated without spin–orbit coupling, which would split Ba 5p and Sb 5p."], "caution": "The crystal's structure or ground state is in some doubt; see the notes after the results.", "structure": {"cell": {"a": 18.131, "b": 4.846, "c": 13.45, "beta": 126.84}, "sites": [["Ba", "4i", 0.1018, 0, 0.4439], ["Ba", "4i", 0.2359, 0, 0.8372], ["Cd", "4i", 0.0908, 0, 0.1529], ["Cd", "4i", 0.4581, 0, 0.1897], ["Sb", "4i", 0.1126, 0, 0.9572], ["Sb", "4i", 0.3454, 0, 0.6971], ["Sb", "4i", 0.4193, 0, 0.375]], "relaxed_in": "r²SCAN+rVV10", "starting_structure": "a measured one from the Crystallography Open Database"}, "values": {"filled_shells": {"Ba 5p": {"electrons_per_atom": 6.0, "centre_eV": -13.85, "lower_mark_eV": -14.0, "upper_mark_eV": -13.5}, "Cd 4d": {"electrons_per_atom": 10.0, "centre_eV": -9.15, "lower_mark_eV": -9.7, "upper_mark_eV": -8.6}, "Sb 5s": {"electrons_per_atom": 1.8, "centre_eV": -9.1, "lower_mark_eV": -10.3, "upper_mark_eV": -6.5}, "Sb 5p": {"electrons_per_atom": 4.6, "centre_eV": -2.14, "lower_mark_eV": -4.8, "upper_mark_eV": -0.9}}, "shares_within_0.3_eV_of_the_valence_band_top_percent": {"Sb 5p": 80, "Ba 5d": 14, "Cd 4d": 1, "Sb 5s": 1, "the rest": 4}, "shares_within_0.3_eV_of_the_conduction_band_bottom_percent": {"Ba 5d": 34, "Sb 5p": 31, "Sb 5s": 8, "the rest": 27}, "shares_of_the_highest_filled_state_percent": {"Sb 5p": 88, "Ba 5d": 8, "Cd 4d": 1, "the rest": 3}, "shares_of_the_lowest_empty_state_percent": {"Ba 5d": 29, "Sb 5p": 18, "Sb 5s": 11, "the rest": 41}}, "ground_state": {"method": "r²SCAN+rVV10", "program": "our DFT code", "energy_above_hull_meV_per_atom": 0, "magnetic_order": "none"}, "notes_on_the_results": {"notes": ["The highest energy at which Ba 5p holds most of the states is −13.65 eV, and the next band begins 3.15 eV above that.", "The remaining notes are on the crystal's structure and ground state.", "In r²SCAN+rVV10, a gap as narrow as this crystal's is often half the real one, or less."]}, "run_times": {"this_property": ["Our DFT code, r²SCAN+rVV10 single point with density of states, 2 runs (14 atoms, 7×7×7 k-mesh, 12×12×12 k-mesh for the density of states): 2.8 to 3.4 min each on 16 vCPUs (AMD EPYC).", "Of these, the runs added for the analysis of the shells (methods run: r²SCAN+rVV10) used 54 vCPU-minutes.", "Of these, the runs added for the analysis of the band edges (methods run: r²SCAN+rVV10) used 45 vCPU-minutes.", "A calculation may also rest on runs that weren't added for it."]}}